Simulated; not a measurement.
{"formula": "Zr2IrZn", "space_group": "Amm2", "property": "orbital make-up of the electronic states", "method": {"name": "r²SCAN, with Löwdin's projections of the states", "program": "our DFT code", "known_error": "In our tests on 61 crystals, our DFT code and VASP agreed within 0.05 eV on a centre and 1 point on a share nine times in ten, but another choice of orbitals often changes a share by 10 to 60% of itself, and typically moves a centre by 0.1 eV, or by 0.3 for an early metal's d and 0.7 for a metal's p."}, "notes": ["Our DFT code projects the states on free atoms' orbitals, made orthogonal by Löwdin's method, and our own script averages over energy, so counts and shares are approximate.", "A shell's centre is the mean energy of the middle 80% of its filled states, over all its element's atoms, and its marks are the means around their 10% and 90% points. Its count includes its share of the bonds, so a formally empty shell has one too.", "In our tests against measurement (in arXiv:1505.05245 and arXiv:2007.11150), r²SCAN put the d states of Zn and Cd 1.6 to 3.2 eV too high.", "Energies are from the Fermi level, and states are counted down to −12 eV, or −17 for Zr 4d and Zn 3d. A shell may have gaps between its marks, so its centre is a mean and needn't be a level. Weight in a distant band can pull a mark far out, and the centre too.", "Densities of states are of both spins, and are converged to about 5%, except beside narrow peaks and in dips. Those at the Fermi level are averaged over about 0.1 eV, so beside a steep edge they take in its tail.", "The rest of the states lies in shells that aren't named, such as most elements' outer s, or in no orbital, as between the atoms. Most metals' empty p shells aren't projected on, so their neighbours' counts and shares take in part of that weight.", "These states are calculated without spin–orbit coupling, which would split Ir 5d."], "caution": "The crystal's structure or ground state is in some doubt; see the notes after the results.", "structure": {"cell": {"a": 4.192, "b": 3.442, "c": 10.333}, "sites": [["Zr", "2a", 0, 0, 0], ["Zr", "2b", 0.5, 0, 0.288], ["Ir", "2a", 0, 0, 0.7338], ["Zn", "2b", 0.5, 0, 0.5666]], "relaxed_in": "r²SCAN", "starting_structure": "a calculated one from the Alexandria database"}, "values": {"filled_shells": {"Zr 4d": {"electrons_per_atom": 3.2, "centre_eV": -2.14, "lower_mark_eV": -4.8, "upper_mark_eV": -0.3}, "Ir 5d": {"electrons_per_atom": 8.0, "centre_eV": -3.1, "lower_mark_eV": -4.3, "upper_mark_eV": -1.7}, "Zn 3d": {"electrons_per_atom": 9.9, "centre_eV": -7.36, "lower_mark_eV": -7.5, "upper_mark_eV": -7.2}}, "states_at_the_fermi_level_per_eV_per_atom": 0.6, "mean_states_per_eV_per_atom_in_ranges_from_the_fermi_level": {"−1.5 to 0 eV": 0.78, "−0.3 to 0 eV": 1.0, "0 to 0.3 eV": 0.52, "0 to 1.5 eV": 0.74}, "shares_at_the_fermi_level_percent": {"Zr 4d": 70, "Ir 5d": 9, "Zn 3d": 1, "the rest": 20}, "states_at_the_fermi_level_per_eV_per_atom_of_its_element": {"Zr 4d": 0.84, "Ir 5d": 0.22, "Zn 3d": 0.02}}, "ground_state": {"method": "r²SCAN", "program": "our DFT code", "energy_above_hull_meV_per_atom": 63, "magnetic_order": "none"}, "notes_on_the_results": {"notes": ["Within 1.5 eV of the Fermi level the density of states, per eV and atom and averaged over about 0.1 eV, is highest (1.13) at −0.20 eV. It stays above half of that from −0.53 to +0.03 eV. Within 1.5 eV of the Fermi level it is lowest (0.47) at the lower end of that range.", "The remaining notes are on the crystal's structure and ground state.", "The crystal lies 63 meV per atom above another structure of this formula, one from Alexandria in space group P2_1/m."]}, "run_times": {"this_property": ["Our DFT code, r²SCAN single point with density of states (4 atoms, 1,089 k-points, 6,400-point k-mesh for the density of states): 49 s on 16 vCPUs (Intel Xeon)."]}}